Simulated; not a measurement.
{"formula": "Cs2B12I12", "space_group": "R-3", "property": "orbital make-up of the electronic states", "method": {"name": "r²SCAN+rVV10, with Löwdin's projections of the states", "program": "our DFT code", "known_error": "In our tests on 61 crystals, our DFT code and VASP agreed within 0.05 eV on a centre and 1 point on a share nine times in ten, but another choice of orbitals often changes a share by 10 to 60% of itself, and typically moves a centre by 0.1 eV, or by 0.3 for an early metal's d and 0.7 for a metal's p."}, "notes": ["Our DFT code projects the states on free atoms' orbitals, made orthogonal by Löwdin's method, and our own script averages over energy, so counts and shares are approximate.", "A shell's centre is the mean energy of the middle 80% of its filled states, over all its element's atoms, and its marks are the means around their 10% and 90% points. Its count includes its share of the bonds, so a formally empty shell has one too.", "Energies are from the valence-band top, and states are counted down to −17 eV. A shell may have gaps between its marks, so its centre is a mean and needn't be a level. Weight in a distant band can pull a mark far out, and the centre too.", "The shares of the highest filled and the lowest empty state are means over any states that are degenerate with them. Those within 0.3 eV can differ, since a flatter band nearby can outweigh that state.", "The rest of the states lies in shells that aren't named, such as most elements' outer s, or in no orbital, as between the atoms. Most metals' empty p shells aren't projected on, so their neighbours' counts and shares take in part of that weight.", "The empty d shell of Cs isn't projected on, so the other atoms' shares take in part of that weight.", "These states are calculated without spin–orbit coupling, which would split Cs 5p and I 5p.", "The remaining notes are on the crystal's structure and ground state.", "The gap in r²SCAN+rVV10 is typically 20 to 30% too narrow, by our tests.", "With spin–orbit coupling a gap in r²SCAN+rVV10 is usually too narrow, so it needn't be nearer the real one than the gap without."], "caution": "The crystal's structure or ground state is in some doubt; see the notes after the results.", "values": {"filled_shells": {"Cs 5p": {"electrons_per_atom": 6.0, "centre_eV": -7.7, "lower_mark_eV": -8.0, "upper_mark_eV": -7.4}, "B 2p": {"electrons_per_atom": 2.4, "centre_eV": null, "lower_mark_eV": null, "upper_mark_eV": -1.9}, "I 5p": {"electrons_per_atom": 5.1, "centre_eV": -1.73, "lower_mark_eV": -4.2, "upper_mark_eV": -0.5}}, "shares_within_0.3_eV_of_the_valence_band_top_percent": {"I 5p": 97, "B 2p": 2, "the rest": 1}, "shares_within_0.3_eV_of_the_conduction_band_bottom_percent": {"I 5p": 52, "B 2p": 14, "the rest": 34}, "shares_of_the_highest_filled_state_percent": {"I 5p": 98, "B 2p": 1, "the rest": 1}, "shares_of_the_lowest_empty_state_percent": {"I 5p": 47, "B 2p": 15, "the rest": 39}}, "structure": {"cell": {"a": 10.412, "c": 49.985}, "sites": [["Cs", "6c", 0, 0, 0.1263], ["Cs", "6c", 0, 0, 0.2879], ["B", "18f", 0.0233, 0.1088, 0.527], ["B", "18f", 0.0385, 0.1755, 0.4935], ["B", "18f", 0.0348, 0.9229, 0.9731], ["B", "18f", 0.0562, 0.8748, 0.0064], ["I", "18f", 0.0224, 0.7546, 0.1831], ["I", "18f", 0.0488, 0.2458, 0.5616], ["I", "18f", 0.0472, 0.2557, 0.6509], ["I", "18f", 0.0765, 0.8236, 0.9384]], "relaxed_in": "r²SCAN+rVV10", "starting_structure": "a calculated one from the Materials Project"}, "ground_state": {"method": "r²SCAN+rVV10", "program": "our DFT code", "energy_above_hull_meV_per_atom": 0, "magnetic_order": "none"}, "notes_on_the_results": {"notes": ["Part of B 2p lies far down, among the s bands, which pull its lower mark down to −12.6 eV, and can pull its centre too, which comes out at −5.99 eV, so neither is given as a value.", "The highest energy at which Cs 5p holds most of the states is −7.42 eV, with no empty range between that and the next filled states.", "The remaining notes are on the crystal's structure and ground state.", "The ground state's band edges weren't searched for again with spin–orbit coupling, so its gap with that may be too wide."]}, "run_times": {"this_property": ["Our DFT code, r²SCAN+rVV10 single point with density of states (52 atoms, 3×3×3 k-mesh, 7×7×7 k-mesh for the density of states): 6.8 min on 16 vCPUs (AMD EPYC)."]}}